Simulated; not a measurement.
{"formula": "BaPd2As2", "space_group": "P4/mmm", "property": "plasma frequency and Fermi velocity", "method": {"name": "r²SCAN", "program": "The DFT code and BoltzTraP2 26.3.1", "known_error": "In our tests on 28 metals, its plasma frequencies missed the measured ones by 13% in the median and were mostly too high, most of all in the magnets Fe and FeSn, at 1.7 and 2.6 times the measured."}, "notes": ["BoltzTraP2 interpolated the bands from 180 irreducible k-points. The sums over the Fermi surface are at 300 K, without spin–orbit coupling. The plasma frequency is Drude's, unscreened. All electrons are taken to have one mean free path λ, which isn't calculated. Correlations that make electrons heavier are left out."], "structure": {"cell": {"a": 4.376, "c": 5.822}, "sites": [["Ba", "1a", 0, 0, 0], ["Pd", "2e", 0, 0.5, 0.5], ["As", "2h", 0.5, 0.5, 0.2729]], "relaxed_in": "r²SCAN", "starting_structure": "a calculated one from the Materials Project"}, "values": {"plasma_frequency_eV": 4.19, "rms_fermi_velocity_1e5_m_per_s": 7.73, "resistivity_times_mean_free_path_1e-16_ohm_m2": 22.8, "lowest_plasma_frequency_eV": 3.04, "highest_plasma_frequency_eV": 4.66, "resistivity_times_mean_free_path_along_best_axis_1e-16_ohm_m2": 18.8, "resistivity_times_mean_free_path_along_worst_axis_1e-16_ohm_m2": 39.4}, "ground_state": {"method": "r²SCAN", "program": "dft", "energy_above_hull_meV_per_atom": 0, "magnetic_order": "none"}, "notes_on_the_results": {"notes": ["The plasma frequency is 4.66 eV in the ab plane and 3.04 along c, with a root mean square of 4.19.", "The resistivity times λ is 18.8 × 10⁻¹⁶ Ω m² in the ab plane and 39.4 along c, with a harmonic mean of 22.8."]}, "run_times": {"this_property": ["r²SCAN single point with band energies, 3 runs (5 atoms, 392 k-points): from 9 s (bands at 75 k-points) to 17 s (bands at 320 k-points) on 4 vCPUs (AMD EPYC), summing to 38 s.", "BoltzTraP2, band interpolation and Boltzmann transport, 2 runs (5 atoms, 4 bands): 10 s (180 irreducible k-points) and 11 s (75 irreducible k-points) on 4 vCPUs (Intel Xeon).", "Together these used 3.9 vCPU-minutes."]}}